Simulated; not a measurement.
{"formula": "C30H36Br2N2O4", "space_group": "P-1", "property": "relaxed structure and formation energy", "method": {"name": "r²SCAN+rVV10", "program": "dft", "known_error": "On molecular and organic crystals with hydrogen in our tests, none with a Hubbard U, it put 14 formation energies 0.1 eV per atom below their measured enthalpies, and made volumes 5% too small, on average. Its competing phases and elements may have used any of our builds. Put on one zero, their energies agreed within 0.13 meV per atom in nine of ten, but about one magnetic run in fifty ended in another state."}, "notes": ["The hull is built from a list of measured and predicted phases of these elements, in the same method. Most of those were relaxed by a learned potential and then loosely by DFT, which in a few left the potential's cell as it was.", "The formation energy leaves out zero-point energy, which matters with so much hydrogen.", "The cohesive energy is relative to free atoms, and not to free molecules.", "An organic compound can lie far above the hull and still keep, since its bonds change only over high barriers.", "The groups are judged by their atoms' distances, and leave out bonds to metals.", "A label such as C1 counts that element's sites, in the structure's order.", "The formation energy is relative to graphite, H₂ molecules, O₂ molecules, N₂ molecules and solid Br₂.", "Our list of phases has no other structure of this formula, so none was compared."], "caution": "Some of these results are doubtful; see the notes after them.", "values": {"formation_energy_eV_per_atom": -0.199, "energy_above_hull_meV_per_atom": 159, "cohesive_energy_eV_per_atom": 4.78, "band_gap_eV": 1.96, "gap_is_direct": false, "least_direct_gap_eV": 1.99, "density_g_per_cm3": 1.6, "volume_Å3_per_atom": 9.12, "magnetic_order": "none", "covalent_groups_of_non_metals_per_formula_unit": {"C30H36Br2N2O4": 1}, "dimensions_of_bonding": 0, "is_polar": false, "nearest_neighbours_Å": {"C–H": 1.08, "C–O": 1.22, "C–C": 1.38, "C–N": 1.38, "C–Br": 1.89}, "neighbours": {"C1, C3 and C10": "3 C at 1.38 to 1.48 Å", "C2 and C14": "1 O at 1.22 Å, 1 N at 1.38 to 1.39 Å and 1 C at 1.47 to 1.48 Å", "C4, C5, C6, C8, C11 and C12": "2 H at 1.09 to 1.10 Å (105 to 107° apart) and 2 C at 1.52 Å (C–C–C 111 to 113°)", "C7": "3 H at 1.09 Å and 1 C at 1.52 Å", "C9": "2 H at 1.09 Å (109° apart), 1 N at 1.47 Å and 1 C at 1.52 Å (N–C–C 113°)", "C13": "1 H at 1.08 Å and 2 C at 1.38 and 1.40 Å (C–C–C 121°)", "C15": "2 C at 1.39 and 1.40 Å (121° apart) and 1 Br at 1.89 Å", "H1, H2, H3, H4, H5, H6, H7, H8, H9, H10, H11, H12, H13, H14, H15, H16, H17 and H18": "1 C at 1.08 to 1.10 Å", "O1 and O2": "1 C at 1.22 Å", "N": "3 C (1 at 1.38, 1 at 1.39 and 1 at 1.47 Å)", "Br": "1 C at 1.89 Å"}, "lowest_mixture_of_other_formulas": [{"formula": "CH4", "space_group": "I-43m", "share_of_atoms": 0.338, "formation_energy_eV_per_atom": -0.258, "structure_is_from": "the Materials Project"}, {"formula": "C", "share_of_atoms": 0.338}, {"formula": "H2O", "space_group": "R-3", "share_of_atoms": 0.162, "formation_energy_eV_per_atom": -1.067, "structure_is_from": "the Materials Project"}, {"formula": "NH4Br", "space_group": "P-43m", "share_of_atoms": 0.162, "formation_energy_eV_per_atom": -0.6, "structure_is_from": "the Materials Project"}], "energy_above_that_mixture_meV_per_atom": 159}, "measured": ["Measured at 153 K: a = 4.681 Å, b = 8.334 Å, c = 18.206 Å, α = 86.39°, β = 83.96° and γ = 88.20° (Jones et al., Chemistry of Materials, 2007; COD 4001368). The relaxed volume is 4.3% smaller. In the measured cell, the relaxed fractional coordinates put every atom but H within 0.09 Å of its measured place, and every H within 0.20 Å. A measured place of H is often rough, above all where it was found with X-rays, which hardly see H and put it too near the atom that it is bonded to.", "Measured: volume 9.52 Å³/atom (153 K, diffraction)."], "structure": {"cell": {"a": 4.519, "b": 8.245, "c": 18.203, "alpha": 86.94, "beta": 85, "gamma": 89.33}, "sites": [["C", "2i", 0.0407, 0.0674, 0.4756], ["C", "2i", 0.0559, 0.6438, 0.5666], ["C", "2i", 0.1162, 0.7857, 0.515], ["C", "2i", 0.1523, 0.4622, 0.253], ["C", "2i", 0.168, 0.5907, 0.1226], ["C", "2i", 0.196, 0.7188, 0.9918], ["C", "2i", 0.2342, 0.8443, 0.8607], ["C", "2i", 0.2466, 0.6074, 0.2014], ["C", "2i", 0.2539, 0.4819, 0.3294], ["C", "2i", 0.2707, 0.0554, 0.4179], ["C", "2i", 0.2672, 0.7355, 0.0713], ["C", "2i", 0.3091, 0.8599, 0.9399], ["C", "2i", 0.3364, 0.7725, 0.4583], ["C", "2i", 0.356, 0.2029, 0.3712], ["C", "2i", 0.4098, 0.9055, 0.4092], ["H", "2i", 0.0452, 0.2926, 0.0099], ["H", "2i", -0.0062, 0.8452, 0.8569], ["H", "2i", 0.0726, 0.4254, 0.8777], ["H", "2i", 0.089, 0.5524, 0.7431], ["H", "2i", 0.1455, 0.7191, 0.2229], ["H", "2i", 0.1454, 0.5865, 0.3544], ["H", "2i", 0.1632, 0.8467, 0.0925], ["H", "2i", 0.2176, 0.974, 0.9608], ["H", "2i", 0.2485, 0.3508, 0.2307], ["H", "2i", 0.2702, 0.4792, 0.1014], ["H", "2i", 0.292, 0.6047, 0.9718], ["H", "2i", 0.3201, 0.7303, 0.8388], ["H", "2i", 0.3286, 0.9429, 0.8238], ["H", "2i", 0.4552, 0.6584, 0.4527], ["H", "2i", 0.4875, 0.6241, 0.2012], ["H", "2i", 0.4935, 0.4974, 0.3268], ["H", "2i", 0.4496, 0.1313, 0.0586], ["H", "2i", 0.5076, 0.7518, 0.0726], ["O", "2i", 0.2044, 0.5194, 0.5629], ["O", "2i", 0.4268, 0.7915, 0.6735], ["N", "2i", 0.1798, 0.3414, 0.3804], ["Br", "2i", 0.3036, 0.1389, 0.6691]], "relaxed_in": "r²SCAN+rVV10", "before_relaxation": {"source": "a measured one from the Crystallography Open Database", "space_group": "P-1", "cell": {"a": 4.681, "b": 8.334, "c": 18.206, "alpha": 86.39, "beta": 83.96, "gamma": 88.2}, "sites": [["C", "2i", 0.0404, 0.0663, 0.4759], ["C", "2i", 0.057, 0.6454, 0.5665], ["C", "2i", 0.1202, 0.7864, 0.5155], ["C", "2i", 0.1541, 0.4667, 0.254], ["C", "2i", 0.1704, 0.5951, 0.1231], ["C", "2i", 0.199, 0.7211, 0.9917], ["C", "2i", 0.2343, 0.8449, 0.86], ["C", "2i", 0.2466, 0.6091, 0.2013], ["C", "2i", 0.2505, 0.4822, 0.3303], ["C", "2i", 0.2704, 0.0571, 0.419], ["C", "2i", 0.2711, 0.7347, 0.0706], ["C", "2i", 0.309, 0.8577, 0.9384], ["C", "2i", 0.3415, 0.7762, 0.4596], ["C", "2i", 0.3551, 0.2036, 0.3722], ["C", "2i", 0.4123, 0.9085, 0.4109], ["H", "2i", 0.0124, 0.2825, 0.0079], ["H", "2i", 0.0255, 0.8551, 0.8592], ["H", "2i", 0.0408, 0.4118, 0.8757], ["H", "2i", 0.0578, 0.5403, 0.7417], ["H", "2i", 0.1546, 0.7084, 0.2209], ["H", "2i", 0.1589, 0.5799, 0.3517], ["H", "2i", 0.1825, 0.8354, 0.0895], ["H", "2i", 0.2281, 0.9605, 0.9569], ["H", "2i", 0.2374, 0.3662, 0.2335], ["H", "2i", 0.2573, 0.4941, 0.1041], ["H", "2i", 0.2816, 0.6184, 0.9735], ["H", "2i", 0.3021, 0.7404, 0.8423], ["H", "2i", 0.327, 0.9311, 0.8278], ["H", "2i", 0.4472, 0.6778, 0.4541], ["H", "2i", 0.4572, 0.6196, 0.1999], ["H", "2i", 0.4612, 0.4956, 0.3255], ["H", "2i", 0.4794, 0.1394, 0.0623], ["H", "2i", 0.482, 0.7423, 0.07], ["O", "2i", 0.2045, 0.5216, 0.5631], ["O", "2i", 0.4321, 0.7898, 0.6714], ["N", "2i", 0.1775, 0.3421, 0.3811], ["Br", "2i", 0.2966, 0.1336, 0.6659]]}}, "notes_on_the_results": {"notes": ["DFT reaches this structure both by itself and after a learned potential has taken the relaxation's first steps. No distortion of lower symmetry was looked for, except any that an order of spins or orbitals brings, so the crystal may be unstable against one.", "The strongest bonds, judged by their lengths, form separate C₃₀H₃₆O₄N₂Br₂ groups, and the shortest contact between those is H–O at 2.12 Å. Between atoms other than H it is C–O at 2.99 Å.", "No moments survive from a start with parallel spins.", "The band gap is indirect, from the zone-boundary point k = (0.5, 0.5, 0) to the zone-boundary point k = (0, 0.5, 0.5). The least direct gap lies at the zone-boundary point k = (0.5, 0.5, 0). Here k is in the reciprocal axes of the conventional cell.", "In our tests on crystals of molecules, so narrow a gap in r²SCAN+rVV10 was typically 25 to 40% narrower than HSE06's, which may itself be too narrow."]}, "run_times": {"relaxation_and_ground_state": ["The learned potential PET-MAD, first guess at the structure, which DFT may not use (74 atoms): 46 s on 4 vCPUs (AMD EPYC).", "r²SCAN+rVV10 single point, 2 runs (74 atoms, 18 k-points, spin-polarised): 11 to 16 s each on 16 vCPUs (AMD EPYC).", "r²SCAN+rVV10 relaxation, 5 runs (74 atoms): from 15 s (18 k-points, 2 steps) to 38 s (18 k-points, 12 steps) on 16 vCPUs, summing to 2.0 min.", "r²SCAN+rVV10 single point with band energies, 3 runs (74 atoms, 18 k-points): from 10 s (bands at 15 k-points) to 30 s (bands at 83 k-points) on 16 vCPUs (AMD EPYC), summing to 56 s.", "Together these used 57 vCPU-minutes."]}}